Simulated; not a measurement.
{"formula": "KNaThF6", "space_group": "P-3", "property": "band gap under pressure", "method": {"name": "r²SCAN, from cells of slightly less and more volume with the shape and atoms relaxed, at 0 K", "program": "dft", "known_error": "In our tests of r²SCAN on nine mostly stiff crystals without moments, the gap's dE/d ln V was on average 1.0 eV from the measured one and its dE/dP 7 meV per GPa, though a soft crystal's error per GPa can be many times that."}, "notes": ["The slopes leave out spin–orbit coupling, which can change them.", "The remaining notes are on the crystal's structure and ground state.", "The gap of a halide in r²SCAN is typically 25 to 35% too narrow, by our tests.", "With spin–orbit coupling a gap in r²SCAN is usually too narrow, so it needn't be nearer the real one than the gap without."], "caution": "Some of these results are doubtful; see the notes after them.", "values": {"gap_slope_with_pressure_meV_per_GPa": 19.2, "gap_slope_with_log_volume_eV": -0.86, "least_direct_gap_slope_with_log_volume_eV": -0.61, "hydrostatic_bulk_modulus_GPa": 45.0}, "structure": {"cell": {"a": 6.288, "c": 7.864}, "sites": [["K", "2d", "1/3", "2/3", 0.1096], ["Na", "2c", 0, 0, 0.2657], ["Th", "2d", "1/3", "2/3", 0.6234], ["F", "6g", 0.0774, 0.3875, 0.4011], ["F", "6g", 0.1052, 0.381, 0.8247]], "relaxed_in": "r²SCAN", "starting_structure": "a measured one from the Crystallography Open Database"}, "ground_state": {"method": "r²SCAN", "program": "dft", "energy_above_hull_meV_per_atom": 0, "band_gap_eV": 7.45, "band_gap_with_spin_orbit_eV": 7.34, "magnetic_order": "none"}, "notes_on_the_results": {"notes": ["With 2% less and more volume (steps of 0.02 in ln V), and the shape and atoms relaxed, the pressure changes by +0.95 and −0.85 GPa, which is a bulk modulus of 45.0 GPa. Each 1% of volume changes a by 0.27% and c by 0.45%.", "The r²SCAN gap changes by +16 meV when squeezed and by −18 meV when stretched, so dE/d ln V is −0.86 eV and dE/dP is 19.2 meV per GPa.", "The least direct gap changes by +11 meV when squeezed and by −14 meV when stretched, so its dE/d ln V is −0.61 eV and its dE/dP is 13.4 meV per GPa.", "A slope of under 1 eV in the volume is within the method's error, so even its sign is unsure."]}, "run_times": {"this_property": ["r²SCAN relaxation in a fixed cell, 5 runs (18 atoms, 144 k-points): from 11 s (3 steps) to 22 s (5 steps) on 16 vCPUs (AMD EPYC), summing to 74 s.", "r²SCAN single point with band energies (18 atoms, 36 k-points, bands at 39 k-points): 19 s on 4 vCPUs (AMD EPYC).", "r²SCAN single point with band energies, 2 runs (18 atoms, 36 k-points, bands at 39 k-points): 6 s each on 16 vCPUs (AMD EPYC).", "Together these used 24 vCPU-minutes."]}}